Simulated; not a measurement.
{"step": "O–H → bare O + H on a nearby anion", "site": "a dangling bond on O, backed by one Al", "place": "1.1 Å into the amorphous Al₂O₃ from interface 2, monolayer WSe₂ over amorphous Al₂O₃", "stack": "amorphous Al₂O₃ on monolayer WSe₂", "series": ["the step X–H → bare X + H on a nearby anion (X is the site's own atom), at the dangling bonds in a stack of amorphous Al₂O₃ on monolayer WSe₂"], "model": "The clean cell has 220 atoms and is 13.2 × 11.4 Å in the plane. It repeats 6 Å of monolayer WSe₂ and 13 Å of amorphous Al₂O₃, with no vacuum. The periodic stack alternates unstrained monolayer WSe₂ with amorphous Al₂O₃, whose outermost O atoms are 11 Å apart, across van der Waals gaps. The oxide's faces have 2.7 H atoms per nm², in six hydroxyl groups and one water molecule that is bound to Al. The oxide was melted and quenched alone, between flat walls, on the learned potential NEP89, and then annealed on the learned potential PET-MAD, while a restraint kept the film from polarising along the normal. This one was chosen from 8 that r²SCAN+rVV10 relaxed, by their energies, gaps, built-in fields and odd coordinations. r²SCAN+rVV10 aged it by keeping whichever of 126 local disturbances lowered it, and relaxed its atoms and its period. It is one model of many possible local structures.", "method": "Plane-wave PAW DFT in our DFT code, with waves that fade out about a cutoff of 510 eV and end at 561, the one k-point (¼, ¼, ¼) and 0.01 eV of Gaussian smearing. A model of springs sketched routes for this step, with its possible partners and the sides from which they meet. A learned potential followed those, and proposed 3 routes. The meta-GGA r²SCAN took a single point at each one's top, and relaxed the ends of the lowest 2, with all atoms free in a fixed lattice. It ran a climbing-image nudged elastic band of five inner images on 1 of them. The screened hybrid HSE06 then relaxed that route's ends and band again. The values in the double range-separated hybrid HISS are single points on HSE06's structures. The values in the GGA RPBE are single points on r²SCAN's structures. In this stack r²SCAN has rVV10 and HSE06 has D3(BJ), and the others have no dispersion. The periodic images of each stage's fitted dipole are removed by this study's own model of layered dielectrics. In the model that corrects for periodic images, the sheet has its bulk crystal's permittivities over one layer's spacing, and a further 0.6 Å of vacuum, with smoothed edges, parts it from the insulator on each side. That width was fitted to the far atoms' potentials in 58 charged states of such stacks with glasses, and in five with h-BN. Every functional's start, top and end were solved with a search for lower electronic states. This is one step at one site of one model, and another mechanism can be lower. The energies have no vibrations, tunnelling or temperature.", "known_errors": "Against 10 measured activation energies of H₂'s reaction with dangling bonds and of the H's loss, with zero-point terms, HSE06 was 0.35 eV off on average (16% of their size). That missed our marks, but beat predicting no change between like cases. The others' mean misses were: HISS 0.36 eV (17%), r²SCAN 0.39 eV (18%). At the Si and Ge of a channel, its barriers counted from H₂ in the gas were on average 0.33 eV too low (21%), and its energies to free an H atom 0.48 eV too high (18%). Some of the measured barriers count from H₂ dissolved in the oxide, which could move that first error by 0.1 eV (6%) either way. Those are all in Si, SiGe, SiC or SiO₂, and no other material's, passivant's or step's energy was checked. In 162 cases drawn at random, a wider search from another seed found a top over 0.1 eV lower in r²SCAN for 11, by up to 1.05 eV (65% of its barrier). In 124 cases, VASP's r²SCAN barrier on the same structures differed by 0.01 eV on average (0.9%).", "notes": ["The two paths differ in whether Al68–O122 changes, so some of the functionals' spread may come from that."], "conventions": "The reaction energy is the end's less the start's. Each is this route's own local minimum, with the reactants or the products side by side, and their lowest form can lie well under it. Atoms keep their numbers in the clean stack, but for added ones and the site's own H, which follow those, and z runs across the layers. Each near atom is given in one periodic image, so a bond may cross the cell's edge. An IAO charge is an atom's charge in our DFT code's intrinsic atomic orbitals.", "bonds_in_HSE06": {"broken": ["Al68–O166", "Al87–O166", "Al93–O124", "Al110–O205", "O134–H221"], "formed": ["Al87–O205", "Al88–O153", "O166–H221"]}, "barrier_eV": {"HSE06": 1.01, "HISS": 1.05, "r²SCAN": 0.93, "RPBE": 0.81}, "reverse_barrier_eV": {"HSE06": 0.15, "HISS": 0.22, "r²SCAN": 0.13, "RPBE": 0.11}, "reaction_energy_eV": {"HSE06": 0.86, "HISS": 0.83, "r²SCAN": 0.8, "RPBE": 0.7}, "eV over the neutral passivated site alone": {"start": {"HSE06": 0.16, "HISS": 0.15, "r²SCAN": 0.18, "RPBE": 0.24}, "top": {"HSE06": 1.17, "HISS": 1.21, "r²SCAN": 1.11, "RPBE": 1.05}, "end": {"HSE06": 1.02, "HISS": 0.98, "r²SCAN": 0.98, "RPBE": 0.94}}, "agreement_of_the_functionals": {"spread_of_the_barrier": "0.24 eV, or 24% of HSE06's barrier", "all_give_the_reaction_energy_one_sign": true}, "paths": {"HSE06": {"distance_along_it_angstrom": [0.0, 0.22, 0.61, 1.44, 2.04, 2.73, 3.42], "uncorrected_energy_eV": [0.0, 0.0, 0.01, 0.35, 0.77, 1.01, 0.86], "lengths_angstrom": {"Al68–O166": [1.97, 1.97, 1.97, 2.02, 2.29, 2.8, 2.87], "Al87–O166": [2.01, 2.01, 2.02, 2.28, 2.62, 2.96, 2.95], "Al87–O205": [2.71, 2.71, 2.68, 2.41, 2.17, 2.03, 1.99], "Al88–O153": [2.71, 2.7, 2.68, 2.56, 2.47, 2.32, 2.12], "Al93–O124": [2.26, 2.26, 2.33, 2.54, 2.59, 2.61, 2.6], "Al110–O205": [1.95, 1.95, 1.95, 2.03, 2.18, 2.28, 2.36], "O134–H221": [0.98, 0.98, 0.98, 0.97, 0.98, 1.17, 1.65], "O166–H221": [3.0, 3.0, 2.98, 2.53, 1.98, 1.27, 1.0]}}, "r²SCAN": {"distance_along_it_angstrom": [0.0, 0.63, 1.26, 1.96, 2.64, 3.05, 3.57], "uncorrected_energy_eV": [0.0, 0.03, 0.27, 0.73, 0.94, 0.81, 0.81], "lengths_angstrom": {"Al68–O122": [2.77, 2.63, 2.35, 2.18, 2.15, 2.21, 2.25], "Al68–O166": [1.97, 1.97, 2.0, 2.29, 2.79, 2.87, 2.87], "Al87–O166": [2.01, 2.03, 2.24, 2.63, 2.95, 2.98, 2.97], "Al87–O205": [2.72, 2.67, 2.45, 2.16, 2.03, 1.99, 1.99], "Al88–O153": [2.65, 2.6, 2.5, 2.38, 2.23, 2.13, 2.11], "Al93–O124": [2.27, 2.37, 2.53, 2.59, 2.6, 2.6, 2.6], "Al110–O205": [1.96, 1.97, 2.03, 2.22, 2.32, 2.36, 2.37], "O134–H221": [0.99, 0.99, 0.98, 0.99, 1.16, 1.57, 1.63], "O166–H221": [3.0, 2.95, 2.62, 1.98, 1.3, 1.02, 1.01]}}}, "hydrogen's_vibrations_in_r²SCAN": {"moving_atoms_with_all_others_held": ["H221"], "harmonic_modes_per_cm": {"start": [744, 1180, 3256], "top": [590, 1434, 1450], "end": [888, 1210, 2769]}, "note": "The top's unstable mode needs atoms that are held here, so it isn't among these, and the top's zero-point term keeps a mode too many.", "zero_point_energy_to_add_eV": {"barrier": {"H": -0.106, "D": -0.075}, "reverse_barrier": {"H": -0.086, "D": -0.061}, "reaction_energy": {"H": -0.019, "D": -0.014}}}, "rates": {"about": "Estimates as (kT/h) exp(−barrier/kT), with any zero-point term above, and with no entropy or tunnelling. They are for atoms that already lie as at that end, so the supply of a reactant isn't in them. A barrier under 0.15 eV has none, nor has a path with no top between its ends, or an end that is held or that lies over a dip. The isotope ratio is from the harmonic partition functions of the modes above. An error of 0.1 eV is a factor of 18 at 125 °C, and of 6 at 400 °C.", "forward at 125 °C": {"log10_per_second": {"HSE06": 1.5, "HISS": 1.0, "r²SCAN": 2.5, "RPBE": 4.0}, "spread_in_decades": 3.0, "rate_over_that_with_D_for_every_moving_H": 2.4}, "forward at 400 °C": {"log10_per_second": {"HSE06": 6.4, "HISS": 6.1, "r²SCAN": 7.0, "RPBE": 7.9}, "spread_in_decades": 1.8, "rate_over_that_with_D_for_every_moving_H": 1.6}}, "electrons_in_HSE06": {"gap of monolayer WSe₂, eV": 1.75, "start": {"iao_charges": {"H221": 0.41, "O134": -0.71, "O166": -0.88}}, "top": {"iao_charges": {"H221": 0.38, "O134": -0.76, "O166": -0.88}}, "end": {"iao_charges": {"H221": 0.39, "O134": -0.87, "O166": -0.8}}}, "ends_in_HSE06": {"start": [{"atom": "H221", "bonds_angstrom": {"O134": 0.984}}, {"atom": "O134", "bonds_angstrom": {"H221": 0.984, "H219": 1.036, "Al52": 1.853}, "bond_angles_degrees": [110.3, 110.7, 114.5]}, {"atom": "O166", "bonds_angstrom": {"Al82": 1.824, "Al64": 1.88, "Al68": 1.968, "Al87": 2.007}, "bond_angles_degrees": [85.9, 88.4, 94.3, 107.4, 124.8, 127.7]}], "end": [{"atom": "H221", "bonds_angstrom": {"O166": 1.003}}, {"atom": "O134", "bonds_angstrom": {"H219": 0.971, "Al52": 1.737}, "bond_angles_degrees": [117.4]}, {"atom": "O166", "bonds_angstrom": {"H221": 1.003, "Al82": 1.809, "Al64": 1.832}, "bond_angles_degrees": [101.6, 109.0, 131.8]}]}, "near_atoms_in_HSE06_angstrom": {"start": {"H221": [0.04, 0.88, 0.59], "O134": [-0.91, 0.65, 0.67], "O166": [1.21, -1.26, -1.16], "H219": [-1.02, -0.36, 0.91], "Al64": [-0.37, -0.83, -2.09], "Al52": [-1.93, 1.07, -0.81], "O133": [-0.51, 1.07, -1.97], "Al82": [2.48, -0.05, -0.66], "H217": [-0.64, -2.28, 1.07], "O161": [-1.46, -1.78, 0.95], "O145": [1.81, 1.38, 0.06], "O153": [-2.12, -0.69, -1.4], "H218": [2.09, -2.1, 1.5], "O162": [1.44, -2.64, 1.05], "O118": [-0.63, -2.56, -2.4], "O130": [0.62, -0.62, -3.57], "O125": [-2.16, 2.83, -0.85], "O190": [2.99, 0.05, -2.34], "O122": [3.73, -1.05, 0.02], "Al68": [1.84, -3.04, -0.62], "Al87": [2.08, -1.34, -2.97], "O196": [2.54, -3.02, -2.51], "Al88": [-3.7, -1.14, -3.55], "O205": [0.93, -3.05, -4.73], "Al93": [2.48, -2.1, -5.86], "O124": [3.44, -3.87, -4.84], "Al110": [0.33, -4.16, -6.22]}, "top, those over 0.1 Å from the start": {"H221": [0.0, 0.0, 0.0], "O134": [-0.89, 0.54, 0.53], "O166": [0.74, -0.69, -0.78], "H219": [-1.24, -0.25, 1.01], "Al64": [-0.44, -0.72, -2.12], "O133": [-0.71, 1.16, -2.09], "Al82": [2.4, -0.11, -0.76], "H217": [-0.75, -2.25, 0.98], "O161": [-1.65, -1.88, 0.99], "O145": [2.37, 1.43, 0.01], "O153": [-2.27, -0.71, -1.55], "H218": [1.78, -1.96, 1.45], "O162": [1.34, -2.68, 0.99], "O118": [-0.52, -2.5, -2.39], "O190": [2.88, -0.22, -2.43], "O122": [3.48, -1.46, -0.2], "Al68": [2.1, -3.12, -0.52], "Al87": [1.99, -1.56, -3.31], "Al88": [-3.62, -1.1, -3.41], "O205": [1.19, -2.88, -4.63], "Al93": [2.48, -2.03, -5.96], "O124": [3.57, -4.04, -4.72]}, "end, those over 0.1 Å from the start": {"H221": [0.23, -0.2, -0.06], "O134": [-1.07, 0.57, 0.61], "O166": [0.75, -0.66, -0.79], "H219": [-1.34, -0.25, 1.05], "Al64": [-0.49, -0.71, -2.13], "Al52": [-2.02, 1.12, -0.74], "O133": [-0.76, 1.15, -2.07], "H217": [-0.72, -2.3, 0.94], "O161": [-1.63, -1.98, 0.95], "O145": [2.34, 1.42, 0.03], "O153": [-2.35, -0.76, -1.62], "H218": [1.89, -1.99, 1.4], "O162": [1.36, -2.63, 0.93], "O118": [-0.52, -2.51, -2.36], "O130": [0.59, -0.53, -3.52], "O125": [-2.24, 2.88, -0.79], "O190": [2.87, -0.24, -2.43], "O122": [3.55, -1.38, -0.16], "Al68": [2.06, -3.21, -0.56], "Al87": [1.98, -1.57, -3.31], "O196": [2.52, -3.03, -2.39], "Al88": [-3.56, -1.1, -3.33], "O205": [1.19, -2.87, -4.59], "Al93": [2.47, -2.05, -5.95], "O124": [3.57, -4.04, -4.7], "Al110": [0.31, -4.23, -6.31]}}, "run_times": ["r²SCAN relaxation in our DFT code (220 atoms): 133 s on 16 vCPUs (AMD EPYC).", "r²SCAN single point with a search for lower states in our DFT code (220 atoms): 331 s on 16 vCPUs (AMD EPYC).", "sketches of the reaction's routes from a model of springs: 4 s on 2 vCPUs (AMD EPYC).", "searches for saddles and their ends with a learned potential, and not DFT (220 atoms): 24 s on one shared H100.", "r²SCAN single point in our DFT code, 3 runs (220 atoms): 36 to 44 s each on 16 vCPUs (AMD EPYC, Intel Xeon 6975P-C).", "r²SCAN relaxation of a reaction's end in our DFT code, 4 runs (220 atoms): 199 to 377 s each on 16 vCPUs (AMD EPYC 9755, Intel Xeon).", "r²SCAN elastic band in our DFT code (220 atoms): 41 s on one H100.", "r²SCAN single point with a search for lower states in our DFT code, 3 runs (220 atoms): 19 to 20 s each on one H100.", "HSE06 relaxation in our DFT code (220 atoms): 34 s on one H200.", "HSE06 single point with a search for lower states in our DFT code (220 atoms): 45 s on one H200.", "HSE06 relaxation of a reaction's end in our DFT code, 2 runs (220 atoms): 19 to 32 s each on one H100.", "HSE06 elastic band in our DFT code (220 atoms): 90 s on one H100.", "HSE06 single point with a search for lower states in our DFT code, 3 runs (220 atoms): 40 to 41 s each on one H100.", "HISS single point with a search for lower states in our DFT code, 4 runs (220 atoms): 62 to 72 s each on one H100.", "RPBE single point with a search for lower states in our DFT code, 3 runs (220 atoms): 10 s each on one H100.", "RPBE single point with a search for lower states in our DFT code (220 atoms): 121 s on 16 vCPUs (AMD EPYC).", "r²SCAN displacements of hydrogen in our DFT code, 3 runs (220 atoms): 179 to 251 s each on 16 vCPUs (AMD EPYC 9755, Intel Xeon 6975P-C)."]}